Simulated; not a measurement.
{"formula": "Y2SbH3", "space_group": "C2/m", "property": "spin–orbit splittings at the band edges", "method": {"name": "r²SCAN with spin–orbit coupling", "program": "dft", "known_error": "In our tests on 11 semiconductors with no atom heavier than tellurium, r²SCAN's split-off energies were typically 5% under the measured ones (in Carrier and Wei, arXiv:cond-mat/0403409), while its gaps are usually too narrow, and its spin splittings have had only one test against measurement (Sakano et al., arXiv:1205.3005)."}, "notes": ["The bands, and so the gap, were made self-consistent with spin–orbit coupling, with no atom moved.", "The crystal has an inversion, which with time reversal keeps every level twofold, so no band's spins are split.", "Coordinates of k are in the reciprocal axes of the conventional cell."], "caution": "The crystal's structure or ground state is in some doubt; see the notes after the results.", "values": {"r²SCAN_gap_without_the_coupling_eV": 0.4, "r²SCAN_gap_with_the_coupling_eV": 0.37, "valence_top_at": "near k = (0.01, 0.09, 0)", "conduction_bottom_at": "near k = (0.99, 0.27, −0.01)", "valence_spin_splitting_meV": 0, "valence_spin_splitting_coefficient_α_eV_Å": 0, "conduction_spin_splitting_meV": 0, "conduction_spin_splitting_coefficient_α_eV_Å": 0}, "structure": {"cell": {"a": 14.762, "b": 3.894, "c": 7.162, "beta": 114.79}, "sites": [["Y", "4i", 0.0301, 0, 0.2696], ["Y", "4i", 0.2989, 0, 0.3163], ["Sb", "4i", 0.3675, 0, 0.9554], ["H", "4i", 0.0939, 0, 0.6237], ["H", "4i", 0.1928, 0, 0.4732], ["H", "4i", 0.4351, 0, 0.5876]], "relaxed_in": "r²SCAN", "starting_structure": "a calculated one from the Alexandria database"}, "ground_state": {"method": "r²SCAN", "program": "dft", "energy_above_hull_meV_per_atom": 28, "magnetic_order": "none"}, "notes_on_the_results": {"notes": ["Without the coupling, neither edge is a threefold level that lies clear of the other bands, so no split-off energy is given.", "The remaining notes are on the crystal's structure and ground state.", "In r²SCAN, a gap as narrow as this crystal's is often half the real one, or less."]}, "run_times": {"this_property": ["r²SCAN+SOC single point with band energies (12 atoms, 80 k-points, with a search for the band edges over many further k-points): 9 s on 16 vCPUs (AMD EPYC)."]}}